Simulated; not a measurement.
{"title": "A matched pair for the selective deposition of Mo: MoO₂Br₂, with no inhibitor, on TiSi₂(001) and on SiO₂", "precursor": "MoO₂Br₂ [dibromodioxomolybdenum]", "co-reactant": "H₂ [hydrogen]", "series": ["Selective deposition: MoO₂Br₂ [dibromodioxomolybdenum], with no inhibitor, on two surfaces. The first is each member in turn, and the second is amorphous SiO₂ with 4.1 OH per nm²", "Selective deposition: each precursor, with no inhibitor, on two surfaces. The first is bare C54-TiSi₂(001), and the second is amorphous SiO₂ with 4.1 OH per nm²"], "method": "Plane-wave PAW DFT, on periodic slabs. Learned potentials quenched any glass and proposed the poses and paths, and r²SCAN+rVV10 refined the lowest, so it gives the structures, bond lengths and charges. The other functionals' energies are single points on those structures, with hybrids only where the slab has a gap. A lower pose or path may exist, and only a few sorts of first reaction were searched.", "known_errors": "Such calculations failed our test of whether they predict a measured selectivity. A kinetic rule, which we fixed beforehand, turned their energies into a call of growth on one surface, on the other, or with no selectivity. It was right for 22 of 50 published cases (44%), where always saying “no selectivity” is right for 25. Of the 25 selective cases it got 6 and had 3 backwards, and it called 9 of the other 25 selective. Where all the functionals agreed it was right for 19 of 38. On 24 further cases it got 11, as does that same guess. This tests the slabs, the energies and that rule together, and says nothing of any one energy's accuracy. The simpler comparisons of rates that are given here weren't tested themselves, and neither they nor the methods' agreement should be read as a forecast of whether or where a film grows. Each surface is one small, ideal patch, which is taken to stay as it is. A rate is that of the most reactive site that was found, however scarce, so a face with few such sites can seem as reactive as one with many. Steps, grain boundaries, dirt, later reactions, the precursor's decomposition in the gas and the growth of nuclei are left out, so a ratio of first steps' rates isn't a film's selectivity. This method's transition states missed our check against measurements: r²SCAN+rVV10 put 18 of 19, mostly of small molecules on silicon and metals, lower against the gas than experiments do, and was off by 0.38 eV on average (76% of their mean size, or 3.7 decades in a rate at 250 °C), and rev-vdW-DF2 by 0.30 eV (59%). A second check judged r²SCAN+rVV10's mean errors by pass marks that we fixed beforehand. Its measurements are mostly of small molecules, and its desorptions mostly of weakly bound ones, near 200 K. The 55 free-energy barriers to desorption from metals were 22% off, mostly too high, which passes, but is no better than guessing one value for all (rev-vdW-DF2 was 30% off, mostly too low, and misses). Without Au and Ag r²SCAN+rVV10's error is 32%, which would miss. The 31 on bare oxides and graphite were 18% off, which passes (rev-vdW-DF2 was 29% off, and misses). The 20 prefactors of desorption were 1.5 decades off, mostly too high, which only just passes, but is no better than guessing one value for all. The 16 free-energy barriers to a first reaction on metals were 26% off, mostly too low, which misses (rev-vdW-DF2 was 26% off, mostly too low, and misses). The 14 free-energy barriers to a layer's decomposition on metals were 51% off, mostly too high, which misses, and is no better than guessing one value for all (rev-vdW-DF2 was 50% off, and misses). The worst was four times too high, in a perfect layer that left its fragments no free site, and 3 more layers gave no value. The 10 chances that a precursor reacts at a collision were 4.2 decades off, too high in 8, which misses, and is no better than guessing one value for all (rev-vdW-DF2 was 4.0 decades off, too high in 8, and misses). About half of those references are our estimates from the dose that saturates a face, whereas the calculation is for its best site. The 12 chances that H₂ or CH₄ reacts at a collision with a metal were 1.6 decades off, too high in 12, which passes (rev-vdW-DF2 was 1.0 decades off, too high in 10, and passes). The 43 full layers' densities were 27% off, which misses. On metals the outcome was right for 42 of 43 molecules that react on heating, and 18 of 27 that leave whole, which misses. Another 5 of its slowest cases hadn't ended. No rate was checked for a precursor of Mo, Ru or Hf, on a native oxide, or for any precursor on a layer. The TiSi₂(001) slab isn't in its lowest form. The values here count from the slab as it was prepared, unless they say otherwise. We didn't test whether a state has taken a lower form. The SiO₂ slab isn't in its lowest form. The values here count from the slab as it was prepared, unless they say otherwise.", "definitions": "Energies are electronic ones, in eV, with no zero-point term. A binding energy, a top and a reaction energy count from the surface and the molecule apart, and are negative where they lie lower. A reaction's top is its highest saddle, or what stands in for one, and its products may lie higher still. Its barrier is that top above the whole molecule's bound state, as it's given. No barrier was searched between that state and the gas or a path's start, so the desorption barrier is taken as the binding's size. A reaction's values are those of the site where its path was followed, and its product may lie lower at another. A table of the fastest reaction's rates takes each method's own fastest at each temperature. A star marks what is bound to the surface, and ·H a molecule or ligand that has taken up a hydrogen.", "rates": {"about": "Rates are by transition-state theory, from each named method's energies on r²SCAN+rVV10's structures, with a value for each temperature. The spread is the range of the methods' logarithms. rev-vdW-DF2 and optB88-vdW are close kin, so their agreement shows little. Gases are ideal, with their translation, rigid rotation, symmetry number and spin. Calculated vibrations are r²SCAN+rVV10's harmonic ones, of the whole molecule and of the surface's light atoms that it engages. A small imaginary one counts as real, and any under 50 cm⁻¹ is raised to that. Estimated vibrations come from a rule of ours, which turns a gas's rigid motions into soft vibrations and is fitted to calculated ones, so their prefactors are only typical ones. On 919 calculated states, most of them outside that fit, it misses the free energy's thermal part by 12% on average (about 13-fold in a rate at 280 °C), and by far more with bulky ligands, so it's shifted to match a like calculated state where there is one. Where H₂ meets a precursor's fragment, the estimate for a top or an added product is instead the median of the like calculated ones, which misses those by 7% on average. Every site is taken to cover 0.2 nm², to match the calculated one, to ignore its neighbours and to trap each molecule that strikes it while it's empty. Desorption follows from that by detailed balance. “At once” marks a constant over kT/h, about 10¹³ s⁻¹, where this theory fails and no spread is given. A reaction's rate is how fast an unreacted site is converted for good, if that were its only reaction. A product can fall back until its by-product leaves, or until a further step uses it up, which is assumed to take a second. Only the time that a site spends unreacted is counted, so a rate can exceed that step's. An H atom that splits off an arriving molecule on a metal is assumed not to return. The rate includes the wait for a molecule, so it can't exceed the collisions, and methods that all reach that limit may still differ on the barrier. Tunnelling, other conformers and a weakly bound molecule's free gliding are left out, so the spread isn't the whole error. These are single steps on an ideal face, and not rates of growth.", "celsius": [250, 400, 550], "pressures_Pa": {"precursor": 10, "co-reactant": 100}}, "surfaces": {"TiSi₂(001)": {"is": "bare C54-TiSi₂(001)", "note": "This four-layer slab takes a slight (2×1) distortion, which is calculated and not a measured one.", "work_function_eV": {"r²SCAN+rVV10": 3.84}}, "SiO₂": {"is": "amorphous SiO₂ with 4.1 OH per nm²", "note": "This is one patch of 1.5 nm² of one glass, whose sites differ from each other and from other patches'. It has strained small rings, and hollows about 5 Å deep.", "slab's_band_edges_from_the_vacuum_eV": {"r²SCAN+rVV10": {"highest_filled": -8.15, "lowest_empty": -1.93}, "HSE06-D3(BJ)": {"highest_filled": -9.09, "lowest_empty": -1.75}}}}, "precursor_on_the_clean_surfaces": {"TiSi₂(001)": {"cell": "1.57 nm², 96 atoms before the gas, 3×3 k-points and 540 eV", "doubts": ["Some of these results are doubtful; see the notes after them."], "whole_molecule": {"held_by": "2 bonds between its O and the face's Ti, 2 bonds between its Mo and the face's Si and 2 bonds between its Br and the face's Ti", "shortest_distances_Å": {"its O to the face's Ti": 1.84, "its Mo to the face's Si": 2.46, "its Br to the face's Ti": 2.77}, "its_most_stretched_bond": "Mo–O, by 15%", "bader_charge_of_the_bound_molecule_e": -2.08, "binding_energy_eV": {"r²SCAN+rVV10": -5.81, "rev-vdW-DF2": -5.47, "optB88-vdW": -5.49, "spread": "0.34 eV (6%)"}, "vibrations": "calculated", "desorption": {"log10_prefactor_per_second_at_400_C": 19.0, "log10_rate_constant_per_second": {"r²SCAN+rVV10": [-35.7, -23.5, -15.8], "rev-vdW-DF2": [-32.5, -21.0, -13.7], "optB88-vdW": [-32.7, -21.2, -13.9], "spread": [3.2, 2.5, 2.1]}}}, "fastest_reaction_by_r²SCAN+rVV10_at_400_C": {"equation": "MoO₂Br₂ → MoO₂* + Br* + Br*, in which further bonds part too", "doubts": ["Some of these results are doubtful; see the notes after them."], "sort": "scission of its Mo–Br bond", "lengths_at_its_top_Å": {"Mo–Br, parting": 2.94}, "bader_charge_of_the_gas's_atoms_at_its_end_e": -2.55, "barrier_eV": {"r²SCAN+rVV10": 0.06, "rev-vdW-DF2": 0.15, "optB88-vdW": 0.13, "spread": "0.09 eV"}, "top_eV": {"r²SCAN+rVV10": -5.74, "rev-vdW-DF2": -5.32, "optB88-vdW": -5.36, "spread": "0.42 eV (7%)"}, "reaction_energy_eV": {"r²SCAN+rVV10": -6.38, "rev-vdW-DF2": -6.0, "optB88-vdW": -6.08, "spread": "0.38 eV (6%)"}, "vibrations": "calculated", "log10_prefactor_per_second_at_400_C": 13.3, "notes_on_the_results": {"doubts": ["Another proposed path, which might be lower, came to nothing in DFT.", "Bonds other than its own changed too, and the energies include that."]}}, "log10_rate_of_the_fastest_reaction_per_site_per_second": {"r²SCAN+rVV10": [4.1, 4.1, 3.9], "rev-vdW-DF2": [4.1, 4.0, 3.8], "optB88-vdW": [4.1, 4.1, 3.9], "spread": [0.0, 0.1, 0.1]}, "other_reactions": [{"equation": "MoO₂Br₂ → MoOBr₂* + O*", "doubts": ["Some of these results are doubtful; see the notes after them."], "r²SCAN+rVV10": {"top_eV": -5.56, "reaction_energy_eV": -5.8}, "notes_on_the_results": {"doubts": ["At 400 °C its product mostly falls back.", "One of its bonds parts where no saddle was located, so its saddle is that of another stage."]}}], "notes_on_the_results": {"doubts": ["The face has rearranged under the bound molecule, in that 2 of its Si–Si bonds parted. The binding includes that, and no barrier to it was searched for."]}}, "SiO₂": {"cell": "1.45 nm², 101 atoms before the gas, 1×1 k-points and 540 eV", "whole_molecule": {"held_by": "2 hydrogen bonds between its O and the face's H", "shortest_distances_Å": {"its O to the face's H": 1.87}, "bader_charge_of_the_bound_molecule_e": 0.04, "binding_energy_eV": {"r²SCAN+rVV10": -0.89, "rev-vdW-DF2": -0.82, "optB88-vdW": -1.07, "HSE06-D3(BJ)": -1.15, "ωB97M-V": -0.86, "spread": "0.33 eV (37%)"}, "vibrations": "calculated", "desorption": {"log10_prefactor_per_second_at_400_C": 17.6, "log10_rate_constant_per_second": {"r²SCAN+rVV10": [10.3, 11.9, 12.9], "rev-vdW-DF2": [10.9, 12.4, "at once"], "optB88-vdW": [8.6, 10.6, 11.8], "HSE06-D3(BJ)": [7.8, 10.0, 11.4], "ωB97M-V": [10.6, 12.1, 13.1], "spread": [3.1, 2.4, null]}}}, "fastest_reaction_by_r²SCAN+rVV10_at_400_C": {"equation": "O–H* + MoO₂Br₂ → O–MoO₂Br* + HBr", "sort": "exchange of its Br with the face's O–H", "lengths_at_its_top_Å": {"O–H, parting": 1.15, "H–Br, forming": 1.75, "Mo–O, forming": 2.05}, "barrier_eV": {"r²SCAN+rVV10": 0.84, "rev-vdW-DF2": 0.97, "optB88-vdW": 1.07, "HSE06-D3(BJ)": 1.09, "ωB97M-V": 0.87, "spread": "0.25 eV (30%)"}, "top_eV": {"r²SCAN+rVV10": -0.05, "rev-vdW-DF2": 0.15, "optB88-vdW": 0.01, "HSE06-D3(BJ)": -0.06, "ωB97M-V": 0.01, "spread": "0.21 eV"}, "reaction_energy_with_the_by_product_in_the_gas_eV": {"r²SCAN+rVV10": 0.16, "rev-vdW-DF2": 0.26, "optB88-vdW": 0.13, "HSE06-D3(BJ)": 0.12, "ωB97M-V": 0.05, "spread": "0.21 eV (131%)"}, "desorption_barrier_of_the_by_product_eV": {"r²SCAN+rVV10": 0.38, "rev-vdW-DF2": 0.34, "optB88-vdW": 0.39, "HSE06-D3(BJ)": 0.4, "ωB97M-V": 0.32, "spread": "0.08 eV (21%)"}, "vibrations": "calculated", "log10_prefactor_per_second_at_400_C": 12.6}, "log10_rate_of_the_fastest_reaction_per_site_per_second": {"r²SCAN+rVV10": [-0.5, -0.7, -0.7], "rev-vdW-DF2": [-2.4, -2.1, -1.9], "optB88-vdW": [-1.0, -1.1, -1.0], "HSE06-D3(BJ)": [-0.4, -0.6, -0.7], "ωB97M-V": [-1.1, -1.1, -1.1], "spread": [2.0, 1.5, 1.2]}, "other_reactions": [{"equation": "O–H* + MoO₂Br₂ → O–MoOBr₂(OH)*", "r²SCAN+rVV10": {"top_eV": -0.3, "reaction_energy_eV": -0.39}, "notes_on_the_results": {"doubts": ["At 400 °C its product mostly falls back."]}}]}}, "co_reactant_on_the_clean_surface": {"TiSi₂(001)": {"cell": "1.57 nm², 96 atoms before the gas, 3×3 k-points and 510 eV", "whole_molecule": {"held_by": "no bond or hydrogen bond, going by distances", "shortest_distances_Å": {"its H to the face's Ti": 2.03}, "its_most_stretched_bond": "H–H, by 6%", "bader_charge_of_the_bound_molecule_e": -0.09, "binding_energy_eV": {"r²SCAN+rVV10": -0.43, "rev-vdW-DF2": -0.39, "optB88-vdW": -0.37, "spread": "0.06 eV (14%)"}, "vibrations": "calculated", "desorption": {"log10_prefactor_per_second_at_400_C": 14.6, "log10_rate_constant_per_second": {"r²SCAN+rVV10": [11.5, 12.2, 12.6], "rev-vdW-DF2": [11.9, 12.5, 12.9], "optB88-vdW": [12.1, 12.7, 13.0], "spread": [0.6, 0.5, 0.4]}}}, "fastest_reaction_by_r²SCAN+rVV10_at_400_C": {"equation": "H₂ → H* + H*", "doubts": ["Some of these results are doubtful; see the notes after them."], "sort": "scission of its H–H bond", "lengths_at_its_top_Å": {"H–H, parting": 1.29}, "bader_charge_of_the_gas's_atoms_at_its_end_e": -1.39, "barrier_eV": {"r²SCAN+rVV10": 0.38, "rev-vdW-DF2": 0.41, "optB88-vdW": 0.44, "spread": "0.06 eV (16%)"}, "top_eV": {"r²SCAN+rVV10": -0.05, "rev-vdW-DF2": 0.02, "optB88-vdW": 0.07, "spread": "0.12 eV"}, "reaction_energy_eV": {"r²SCAN+rVV10": -0.54, "rev-vdW-DF2": -0.45, "optB88-vdW": -0.41, "spread": "0.13 eV (24%)"}, "vibrations": "calculated", "log10_prefactor_per_second_at_400_C": 12.5, "notes_on_the_results": {"doubts": ["By r²SCAN+rVV10 at 400 °C its H could return within a second, so its rate holds only if that H is carried off."]}}, "log10_rate_of_the_fastest_reaction_per_site_per_second": {"r²SCAN+rVV10": [4.5, 4.3, 4.2], "rev-vdW-DF2": [3.8, 3.8, 3.8], "optB88-vdW": [3.3, 3.4, 3.5], "spread": [1.2, 0.9, 0.7]}}}, "co_reactant_on_what_the_precursor_leaves_at_250_C": {"SiO₂": {"the_fragment": "It's the product of O–H* + MoO₂Br₂ → O–MoO₂Br* + HBr. The fragment is taken as given. By r²SCAN+rVV10 at 250 °C and 10 Pa it forms at 10^-0.5 s⁻¹ for each site. An atom that is called the face's may be the fragment's.", "cell": "1.45 nm², 104 atoms before the gas, 1×1 k-points and 540 eV", "whole_molecule": {"held_by": "no bond or hydrogen bond, going by distances", "shortest_distances_Å": {"its H to the face's H": 2.07}, "bader_charge_of_the_bound_molecule_e": 0.01, "binding_energy_eV": {"r²SCAN+rVV10": -0.13, "rev-vdW-DF2": -0.15, "optB88-vdW": -0.17, "HSE06-D3(BJ)": -0.17, "ωB97M-V": -0.14, "spread": "0.04 eV (31%)"}, "vibrations": "calculated", "desorption": {"log10_prefactor_per_second_at_400_C": 12.8, "log10_rate_constant_per_second": {"r²SCAN+rVV10": [12.7, 12.7, 12.7], "rev-vdW-DF2": [12.5, 12.6, 12.6], "optB88-vdW": [12.3, 12.4, 12.5], "HSE06-D3(BJ)": [12.3, 12.5, 12.5], "ωB97M-V": [12.6, 12.6, 12.7], "spread": [0.4, 0.3, 0.2]}}}, "fastest_reaction_by_r²SCAN+rVV10_at_400_C": {"equation": "MoO₂Br* + H₂ → MoHO₂* + HBr", "sort": "transfer of its hydrogen to the fragment's Br", "reaction_energy_with_the_by_product_in_the_gas_eV": {"r²SCAN+rVV10": 1.45, "rev-vdW-DF2": 1.38, "optB88-vdW": 1.44, "HSE06-D3(BJ)": 1.31, "ωB97M-V": 1.21, "spread": "0.24 eV (17%)"}, "the_same_with_the_product_settled_to_a_lower_form_which_the_rates_do_not_use_eV": {"r²SCAN+rVV10": 1.07, "rev-vdW-DF2": 1.04, "optB88-vdW": 1.12, "HSE06-D3(BJ)": 0.94, "ωB97M-V": 0.86, "spread": "0.26 eV (24%)"}, "desorption_barrier_of_the_by_product_eV": {"r²SCAN+rVV10": 0.33, "rev-vdW-DF2": 0.3, "optB88-vdW": 0.32, "HSE06-D3(BJ)": 0.3, "ωB97M-V": 0.1, "spread": "0.23 eV (70%)"}, "vibrations": "calculated", "notes_on_the_results": {"doubts": ["Its energy rises all the way to its products, with no transition state."]}}, "log10_rate_of_the_fastest_reaction_per_site_per_second": {"r²SCAN+rVV10": [-7.6, -4.8, -3.0], "rev-vdW-DF2": [-7.0, -4.3, -2.7], "optB88-vdW": [-7.5, -4.7, -2.9], "HSE06-D3(BJ)": [-6.4, -3.8, -2.2], "ωB97M-V": [-6.8, -4.3, -2.6], "spread": [1.2, 1.0, 0.8]}, "other_reactions": [{"equation": "MoO₂Br* + H₂ → MoHOBr(OH)*", "doubts": ["Some of these results are doubtful; see the notes after them."], "r²SCAN+rVV10": {"top_eV": 1.3, "reaction_energy_eV": -0.04}, "notes_on_the_results": {"doubts": ["At 400 °C its product mostly falls back.", "Another proposed path, which might be lower, came to nothing in DFT."]}}]}}, "comparison": {"about": "These are calculated steps on ideal slabs, and no forecast of whether or where a film grows, even where the methods agree. A rule that we built on such steps called 22 of 50 published cases of selective deposition rightly (44%), where always saying “no selectivity” gets 25. What follows comes from the same states as the rates above. The precursor's uptake is how often an empty site gains it for at least a second. Where the bound molecule stays that long, every collision is assumed to count, less any that a calculated saddle before that state turns back. Otherwise it's the collisions times the chance of its likeliest reaction that leaves its central atom there. It has a range where a product can fall back or carry that atom off, or where the whole molecule, if it ignored its neighbours, would fill most sites but leaves within a second, as the further step that uses that state up takes a second or no time. Where r²SCAN+rVV10 has a by-product leave within that second, its calculated exit is the further step, and gives no range.", "log10_of_the_precursor's_uptake_on_TiSi₂(001)_over_that_on_SiO₂": {"r²SCAN+rVV10": ["2.2 to 4.6", "2.8 to 4.7", "3.2 to 4.7"], "rev-vdW-DF2": ["3.4 to 6.5", "3.8 to 6.2", "4.0 to 6.0"], "optB88-vdW": ["2.3 to 5.2", "2.9 to 5.1", "3.2 to 5.1"], "spread": [1.9, 1.5, 1.3]}, "at_400_C": "By r²SCAN+rVV10, on TiSi₂(001) the precursor binds by 5.8 eV and stays, and is assumed to be taken up at every collision, which is an upper limit, as any barrier on its way in is left out. On TiSi₂(001) the face has to rearrange to reach its bound state. On SiO₂ the precursor is taken up by reacting (O–H* + MoO₂Br₂ → O–MoO₂Br* + HBr), at about 10^-1 s⁻¹, or at about 10^1 s⁻¹ if the product of another path (O–H* + MoO₂Br₂ → O–MoOBr₂(OH)*), which can fall back, is used up at once. Its calculated uptake is at least tenfold faster on TiSi₂(001) by all 3 methods."}, "run_times": {"about": "Measured hours of all the calculations that this pair draws on, most of which other records share. A card is a GPU.", "programs": ["dft", "dft", "PET-MAD-S 1.6.0", "simple-dftd3 1.7"], "r²SCAN+rVV10": {"core_hours": 675.43}, "rev-vdW-DF2": {"core_hours": 33.2}, "optB88-vdW": {"core_hours": 33.46}, "HSE06-D3(BJ)": {"core_hours": 5.14, "card_hours": 0.06}, "ωB97M-V": {"core_hours": 31.94, "card_hours": 0.12}, "searches, and other runs": {"core_hours": 146.01, "card_hours": 0.12}}}